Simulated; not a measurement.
{"series": "HF splitting across the bonds of amorphous MgSiO₃", "what_changes": "the bond", "about": "These values are gathered from the members' own records, and the series may have further members that aren't given here. A pair of members is compared in the methods that have both. The methods disagree on it if two put it in opposite orders, each by more than any stated margin, and it's otherwise too close to tell if one is within that margin. Signs are counted likewise. A percentage is null where the mean size is within the margin. Agreement between methods doesn't show that they're right.", "quantities": [{"quantity": "the lowest energy of reaction, in eV"}, {"quantity": "a typical energy of reaction, in eV", "methods_and_checks": ["Plane-wave PAW DFT in VASP 6.6.1, at Γ, in periodic amorphous cells with no surface, which a learned potential quenched or annealed and DFT relaxed. The learned potential PET-MAD searched the bonds, and r²SCAN+rVV10 repeated a few. The other methods are single points at its structures. A molecule H–Y splits across a bond M–X, to give M–Y and X–H. It reacts, with no second one to help it, and energies have no zero-point term. A top is a path's highest saddle, and its barrier counts from the lowest minimum found before it, inside the film. A lowest value is among the few bonds that DFT repeated, and a typical one is a mean over about three near the potential's median. Energies over the free gas include the strain of making room in a cell of fixed volume, which a surface would spare, and which can outweigh the bonds' own energies in a dense film or for a large molecule. At a metal, Y usually ends among several cations, of which M is only one and needn't be the nearest, so a film's different bonds can give much the same products. In a silicate X may have no second Si, so that the reaction there cuts no bridge between two Si. These reactions missed our thin check against measurements: the lowest energies of reaction were about 1.1 eV (530%) too low, the measured ones lay between our lowest and typical ones, and one of three orders was wrong. In small molecules all four functionals put such tops about 0.2 eV (15%) under CCSD(T)'s, so their agreement doesn't bound the error. A typical value is also unsure by about 0.2 eV (11 to 27%), from the choice of bonds. In films with a metal, a harder search moved values by up to 0.4 eV (about half their size), and a large molecule's typical ones by far more."], "agreement": {"margin": 0.1, "all methods": {"on_each_pair's_order": {"agree": 0, "disagree": 0, "too_close_to_tell": 1}}, "r²SCAN against r²SCAN+rVV10": {"on_each_pair's_order": {"agree": 0, "disagree": 0, "too_close_to_tell": 1}, "mean_difference": 0.18, "mean_absolute_difference_as_percent_of_the_mean_size": 46.8}, "rev-vdW-DF2 against r²SCAN+rVV10": {"on_each_pair's_order": {"agree": 0, "disagree": 0, "too_close_to_tell": 1}, "mean_difference": 0.19, "mean_absolute_difference_as_percent_of_the_mean_size": 49.4}, "PBE0-D3(BJ) against r²SCAN+rVV10": {"on_each_pair's_order": {"agree": 0, "disagree": 0, "too_close_to_tell": 1}, "mean_difference": 0.16, "mean_absolute_difference_as_percent_of_the_mean_size": 41.6}}}]}